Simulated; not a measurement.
{"formula": "ScAl3", "space_group": "Pm-3m", "property": "relaxed structure and ground state", "method": {"name": "PBE0", "program": "dft", "in_general": "The crystal is relaxed with density functional theory in a plane-wave PAW code, using PBE0, a hybrid functional with a quarter of exact exchange, with spin. DFT starts from a learned potential's guess (PET-MAD or PET-OMat) where that lies near the starting structure, and from the starting structure too where the guess goes far. A few collinear magnetic orders are tried wherever a moment survives, and the relaxation keeps the starting symmetry unless such an order lowers it. All this is at 0 K, for perfectly ordered crystals, without zero-point energy, spin–orbit coupling, a Hubbard U or long-range dispersion forces. Here r²SCAN relaxes each crystal first and searches its magnetic orders. PBE0 then relaxes it again on a coarser k-mesh, and its energy is corrected to the usual mesh by the change that r²SCAN shows between the two. In HSE06, where we tested it, that leaves an error of about 2 meV per atom in an insulator, and up to 20 in a metal. Where both functionals give a crystal no moments and a gap of over 0.15 eV, and r²SCAN shows that the coarser mesh displaces its structure, that is corrected in the same way."}, "notes": ["PBE0 began from r²SCAN's result, and ran on a coarser k-mesh. Its energy is corrected to the usual mesh by the change that r²SCAN shows between the two, which in a metal leaves it uncertain by 5 to 20 meV per atom."], "values": {"volume_Å3_per_atom": 17.05, "density_g_per_cm3": 3.06, "formation_energy_eV_per_atom": -0.502, "band_gap_eV": 0.0, "magnetic_order": "none"}, "structure": {"cell": {"a": 4.086}, "sites": [["Sc", "1a", 0, 0, 0], ["Al", "3c", 0, 0.5, 0.5]], "relaxed_in": "PBE0", "starting_structure": "a calculated one from the Materials Project", "before_relaxation": {"space_group": "Pm-3m", "cell": {"a": 4.088}, "sites": [["Sc", "1a", 0, 0, 0], ["Al", "3c", 0, 0.5, 0.5]]}}, "notes_on_the_results": {"notes": ["Relaxed ScAl₃: space group Pm-3m, 4 atoms in the primitive cell, 17.05 Å³ per atom, 3.06 g/cm³", "Neighbours: Sc has 12 Al at 2.89 Å [cuboctahedron]. Al has 4 Sc at 2.89 Å and 8 Al at 2.89 Å [cuboctahedron].", "Formation energy: −0.502 eV per atom, from hcp Sc (space group P6_3/mmc, ferromagnetic in the lowest state that our search found in PBE0, unlike the real metal) and fcc Al (space group Fm-3m).", "Magnetism: no moments.", "r²SCAN had relaxed the crystal to 17.05 Å³ per atom.", "Band gap (PBE0): none, so it is a metal."]}, "run_times": {"this_calculation": ["r²SCAN single point, 5 runs (4 atoms): from 1 s (500 k-points, spin-polarised, light settings) to 5 s (128 k-points, spin-polarised) on 4 vCPUs, summing to 12 s.", "r²SCAN relaxation, 2 runs (4 atoms, 4 steps): 2 s (9×9×9 k-mesh) and 6 s (3,456 k-points) on 4 vCPUs (AMD EPYC).", "PBE0 relaxation (4 atoms, 500 k-points, 2 steps): 36 s on 16 vCPUs (Intel Xeon).", "Together these used 11 vCPU-minutes."]}}